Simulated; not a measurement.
{"formula": "Be2SiO4", "space_group": "R-3", "property": "relaxed structure and ground state", "method": {"name": "rVV10", "program": "VASP 6.6.1", "in_general": "The crystal is relaxed with density functional theory in VASP, a plane-wave PAW code, using rVV10, a nonlocal van der Waals functional, with spin. DFT starts from a learned potential's guess (PET-MAD or PET-OMat) where that lies near the starting structure, and from the starting structure too where the guess goes far. A few collinear magnetic orders are tried wherever a moment survives, and the relaxation keeps the starting symmetry unless such an order lowers it. All this is at 0 K, for perfectly ordered crystals, without zero-point energy, spin–orbit coupling or a Hubbard U. VASP gives the energies, forces and stresses, and our own optimiser moves the atoms and the cell, with the stress corrected for the finite cutoff."}, "structure": {"cell": {"a": 12.588, "c": 8.337}, "sites": [["Be", "18f", 0.0158, 0.2101, 0.4156], ["Be", "18f", 0.0172, 0.2113, 0.0844], ["Si", "18f", 0.0159, 0.2113, 0.7499], ["O", "18f", 0.0001, 0.6671, 0.5835], ["O", "18f", 0.0867, 0.2086, 0.5845], ["O", "18f", 0.0877, 0.2094, 0.2498], ["O", "18f", 0.0874, 0.2095, 0.9155]], "relaxed_in": "rVV10", "starting_structure": "a measured one from the Crystallography Open Database", "before_relaxation": {"space_group": "R-3", "cell": {"a": 12.472, "c": 8.251}, "sites": [["Be", "18f", 0.0159, 0.2102, 0.4156], ["Be", "18f", 0.0178, 0.2119, 0.0846], ["Si", "18f", 0.016, 0.2116, 0.7499], ["O", "18f", 0.0001, 0.6672, 0.5834], ["O", "18f", 0.0866, 0.2089, 0.5849], ["O", "18f", 0.0885, 0.2097, 0.2497], ["O", "18f", 0.0878, 0.2101, 0.915]]}}, "values": {"volume_Å3_per_atom": 9.08, "density_g_per_cm3": 2.88, "formation_energy_eV_per_atom": -2.923, "band_gap_eV": 5.53, "least_direct_gap_eV": 5.57, "magnetic_order": "none"}, "measured": ["Measured at an unlisted temperature: a = 12.472 Å and c = 8.251 Å (Downs and Gibbs, American Mineralogist 72, 769, 1987; COD 9001088). The relaxed volume is 2.9% larger. In the measured cell, the relaxed fractional coordinates put every atom within 0.01 Å of its measured place."], "notes_on_the_results": {"notes": ["Relaxed Be₂SiO₄: space group R-3, 42 atoms in the primitive cell, 9.08 Å³ per atom, 2.88 g/cm³", "Neighbours: Be1 and Be2 have 4 O at 1.65 to 1.67 Å [BeO₄ tetrahedron, angles 108 to 114°]. Si has 4 O at 1.65 Å [SiO₄ tetrahedron]. O1, O2, O3 and O4 have 1 Si at 1.65 Å and 2 Be at 1.65 to 1.67 Å. The shortest Be–Be distance is 2.76 Å, Be–Si 2.79 Å and Si–Si 3.76 Å.", "Formation energy: −2.923 eV per atom, from hcp Be (space group P6_3/mmc), Si (space group Fd-3m) and O₂ molecules.", "Magnetism: no moments survive from a start with parallel spins.", "Band gap (rVV10): 5.53 eV, indirect, from a point near k = (0, 0, 0.39) to Γ. At their nearest, the two edges' k-points lie 0.29 Å⁻¹ apart. The least direct gap is 5.57 eV, at Γ. Here k is in the reciprocal axes of the conventional cell."]}, "run_times": {"this_calculation": ["The learned potential PET-MAD, first guess at the structure, which DFT may not use (42 atoms): 22 s on 4 vCPUs (AMD EPYC).", "VASP, rVV10 single point, 2 runs (42 atoms): 2.5 min (3×3×3 k-mesh, spin-polarised, light settings) and 2.5 min (4×4×4 k-mesh) on 32 vCPUs (AMD EPYC).", "The learned potential PET-OMat, finite-difference Hessian to precondition DFT's relaxation (42 atoms): 11 s on 4 vCPUs (Intel Xeon).", "VASP, rVV10 relaxation (42 atoms, 3×3×3 k-mesh, 3 steps): 2.2 min on 32 vCPUs (AMD EPYC).", "VASP, rVV10 single point with band energies (42 atoms, 3×3×3 k-mesh, bands at 67 k-points): 6.5 min on 32 vCPUs (AMD EPYC).", "Together these used 7.4 vCPU-hours."]}}